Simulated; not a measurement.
{"formula": "CsGeIBr2", "space_group": "P4/mmm", "property": "Bader charges", "method": {"name": "r²SCAN+rVV10, with Bader's analysis of the density", "program": "our DFT code", "known_error": "In our tests on over 100 crystals, our DFT code's and VASP's mean charges of an element differed by 0.01 e in the median, and by about 0.3 e at most, in perchlorates, where our DFT code's match a calculation with all the electrons."}, "notes": ["A Bader charge is not an oxidation state: in a salt it's usually smaller, and in an alloy it also counts how the atoms share the space.", "Our own script averages the atoms' charges, and gives any maximum of the density on a bond between two like atoms of a non-metal or metalloid to those atoms.", "The values leave out spin–orbit coupling."], "caution": "The crystal's structure or ground state is in some doubt; see the notes after the results.", "structure": {"cell": {"a": 5.521, "c": 5.847}, "sites": [["Cs", "1a", 0, 0, 0], ["Ge", "1d", 0.5, 0.5, 0.5], ["I", "1c", 0.5, 0.5, 0], ["Br", "2e", 0, 0.5, 0.5]], "relaxed_in": "r²SCAN+rVV10", "starting_structure": "a calculated one from the Alexandria database"}, "values": {"mean_charges_e": {"Cs": 0.85, "Ge": 0.91, "I": -0.52, "Br": -0.62}, "mean_basin_volumes_Å3": {"Cs": 39.7, "Ge": 17.5, "I": 45.3, "Br": 37.9}}, "ground_state": {"method": "r²SCAN+rVV10", "program": "our DFT code", "energy_above_hull_meV_per_atom": 20, "magnetic_order": "none"}, "notes_on_the_results": {"notes": ["The remaining notes are on the crystal's structure and ground state.", "In r²SCAN+rVV10, a gap as narrow as this crystal's is often half the real one, or less."]}, "run_times": {"this_property": ["Our DFT code, r²SCAN+rVV10 single point with Bader charges (5 atoms, 200 k-points): 6 s on 4 vCPUs (AMD EPYC)."]}}